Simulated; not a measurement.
{"formula": "La3NiPt2Zn3", "space_group": "P-62m", "property": "optical response and colour of a metal", "method": {"name": "r²SCAN", "program": "dft", "known_error": "In our tests on 21 metals, its reflectance near 633 nm missed the measured one by 4 percentage points in the median, but by 19 to 28 in copper, TiN and AuAl₂, and in an earlier test by 38 in VN."}, "notes": ["The spectrum is that of independent particles, without local fields or spin–orbit coupling. The free electrons' damping isn't calculated, but taken as 0.1 eV. The transitions between bands are smeared by 0.1 eV, and their lifetimes, which would smooth peaks and dips, are left out.", "A reflectance is a flat surface's at normal incidence, and the colour is that of its mirror reflection in daylight. They and ε are means over polarisations. The film is free-standing and has that mean ε, and the sunlight is AM1.5G. The sphere is far smaller than the wavelength, and a value for a range is a mean over photon energy. The dip is the lowest clear local minimum from 390 to 750 nm, and its place is only rough.", "r²SCAN misplaces the f levels of La, so the transitions from or to them are unreliable.", "The lowest plasmon is taken as the first energy at which ε₁ rises through zero with an ε₂ under 2, or under 5 if that zero is sharp. The strongest peak of energy loss can lie far higher. Over 8 eV ε₁ often grazes zero, so the plasmon can be many eV wide, and another zero could have counted. Its energy hasn't been tested against measurement."], "structure": {"cell": {"a": 7.411, "c": 4.011}, "sites": [["La", "3f", 0.4094, 0, 0], ["Ni", "1a", 0, 0, 0], ["Pt", "2d", "1/3", "2/3", 0.5], ["Zn", "3g", 0.7829, 0, 0.5]], "relaxed_in": "r²SCAN", "starting_structure": "a calculated one from the Open Quantum Materials Database"}, "values": {"unscreened_plasma_energy_of_free_electrons_eV": 3.67, "least_unscreened_plasma_energy_over_polarisations_eV": 3.13, "polarisation_of_plasmon_and_onset": "along c", "lowest_plasmon_eV": 12.81, "interband_onset_eV": null, "reflectance_percent": {"450 nm": 48, "550 nm": 51, "633 nm": 57, "650 nm": 58}, "permittivity_at_633_nm": {"ε1": -5.1, "ε2": 14}, "dip_in_reflectance": {"wavelength_nm": 390, "reflectance_percent": 41}, "interband_ε2": {"0.5 eV": 88, "0.75 eV": 53, "1 eV": 35, "1.25 eV": 29, "1.5 eV": 23, "2 eV": 14, "3 eV": 9.9, "5 eV": 7.7}, "plasmonic_quality_−ε1/ε2_at_633_nm": 0.35, "colour_CIELAB": {"L*": 77, "a*": 1, "b*": 4, "C*": 4}, "sunlight_absorbed_by_an_opaque_piece_percent": 39, "daylight_through_a_10_nm_film_percent": 30, "width_of_hyperbolic_range_eV": 0.0, "absorption_of_a_small_sphere_in_water_um2_per_um3": {"400 to 700 nm": 21, "700 to 1350 nm": 5.3}, "mean_interband_ε2_from_800_to_2500_nm": 42}, "ground_state": {"method": "r²SCAN", "program": "dft", "energy_above_hull_meV_per_atom": 16, "magnetic_order": "none"}, "notes_on_the_results": {"notes": ["The free electrons' plasma energy is 3.67 eV (3.1 across c and 4.6 along c). The plasmon is given for light polarised along c, where the crystal conducts best. That polarisation's ε₁ first rises through zero at 2.86 eV, but with an ε₂ of 8.4 that is too damped to count as a plasmon. The lowest zero that is sharp, or has little loss, is the plasmon at 12.81 eV.", "For light polarised along c, the ε₂ of the transitions between bands is already over 1 at 0.3 eV, the lowest energy that is looked at, so no onset is given. A clear window, in which it stays under 1 just above the plasmon, is looked for only where the plasmon lies under 5 eV.", "At 633 nm, depending on the polarisation, it reflects 55% across c and 61% along c, a contrast of 6 points.", "The absorption of a small sphere of it in water has no strong, clear peak between 0.5 and 5 eV, but rises to 69 μm² per μm³ by 5 eV. The sphere's plasmon needs ε₁ near −3.5 and a small ε₂.", "From 3.36 eV to 3.89 eV, ε₁ is negative for one polarisation and positive for another, and that is the widest of several such stretches. But to count as hyperbolic it has to be larger in size than ε₂ in both, and no such range is 0.05 eV wide. Within that stretch it comes nearest at 3.51 eV, where ε is −1.5 + 12i across c and 1.4 + 11i along c."]}, "run_times": {"this_property": ["r²SCAN single point with independent-particle optics (9 atoms, 396 k-points, 170 bands, k·p interpolation between the k-points): 2.0 min on 4 vCPUs (AMD EPYC)."]}}